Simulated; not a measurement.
{"formula": "Ti2CuAl", "space_group": "P4/mmm", "property": "magnetic ground state among collinear orders", "method": {"name": "r²SCAN", "program": "dft", "known_error": "On metals with no moment on V to Ni or in an f shell in our tests, it told rightly whether a magnet has a net moment or is an antiferromagnet in 4 of 7, gave moments to 7 of 18 that have no magnetic order, and made weak magnets' moments several times too large. Its competing phases and elements may have used any of our builds. Put on one zero, their energies agreed within 0.13 meV per atom in nine of ten, but about one magnetic run in fifty ended in another state."}, "notes": ["The moments are spins alone, and a site's is that within a sphere whose radius is about 0.4 of its atom's shortest bond.", "r²SCAN can give a metal moments that are too large, or that the real one lacks, and can choose the wrong order."], "caution": "Some of these results are doubtful; see the notes after them.", "values": {"magnetic_order": "antiferromagnetic", "kind_of_order_is_decided_in_this_method": false, "net_moment_μB_per_formula_unit": 0.0, "site_moments_μB": {"Ti": [0.59, -0.59], "Cu": [0.04, -0.04, 0.0]}, "list_of_orders": [{"order": "spins opposed in none of the Ti–Ti pairs at 2.79 Å, all at 3.67 Å and all at 4.12 Å", "energy_meV_per_magnetic_atom": -3.4}, {"order": "spins opposed in none of the Ti–Ti pairs at 2.79 Å, none at 3.67 Å and all at 4.12 Å", "energy_meV_per_magnetic_atom": -1.6}, {"order": "spins opposed in none of the Ti–Ti pairs at 2.79 Å, all at 3.67 Å and none at 4.12 Å", "energy_meV_per_magnetic_atom": -0.6}, {"order": "parallel spins", "energy_meV_per_magnetic_atom": 0}, {"order": "the ground state's order (spins opposed in 1/4 of the Ti–Ti pairs at 2.79 Å, none at 3.67 Å and none at 4.12 Å)", "energy_meV_per_magnetic_atom": 1.0}]}, "structure": {"cell": {"a": 2.799, "c": 7.734}, "sites": [["Ti", "2g", 0, 0, 0.2371], ["Cu", "1c", 0.5, 0.5, 0], ["Al", "1d", 0.5, 0.5, 0.5]], "relaxed_in": "r²SCAN", "starting_structure": "a calculated one from the Alexandria database"}, "ground_state": {"method": "r²SCAN", "program": "dft", "energy_above_hull_meV_per_atom": 50}, "notes_on_the_results": {"notes": ["By their coarse meshes of k-points, the list's energies can be several meV off.", "The magnetic order is undecided, since the lowest states are too close to rank with confidence. One of them has a net moment of 1.6 μB per formula unit, and the values are for another. Spins are opposed in 1/4 of the Ti–Ti pairs at 2.80 Å and in none at 3.67 Å. The spins form (100) layers 2.8 Å apart, two up and two down.", "This is the lowest state found from 14 collinear starts. The list's distances and energies, per Ti, are from rougher runs with fewer k-points, on the structure relaxed from parallel spins. With the two compared states relaxed and with the full k-points, this state lies 3.8 meV per Ti below parallel spins. The order that is lowest in the list ends 0.8 meV per Ti above this one. The list leaves out further states, from +19.2 up.", "In its magnetic order, a distortion strains the crystal by up to 0.6% and shifts atoms by up to 0.02 Å, which is averaged out in the structure that is given."]}}